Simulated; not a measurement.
{"formula": "K4Ce3AcSe8", "space_group": "R-3m", "property": "Bader charges", "method": {"name": "r²SCAN+rVV10, with Bader's analysis of the density", "program": "our DFT code", "known_error": "In our tests on over 100 crystals, our DFT code's and VASP's mean charges of an element differed by 0.01 e in the median, and by about 0.3 e at most, in perchlorates, where our DFT code's match a calculation with all the electrons."}, "notes": ["A Bader charge is not an oxidation state: in a salt it's usually smaller, and in an alloy it also counts how the atoms share the space.", "Our own script averages the atoms' charges, and gives any maximum of the density on a bond between two like atoms of a non-metal or metalloid to those atoms.", "The values leave out spin–orbit coupling.", "The remaining notes are on the crystal's structure and ground state.", "r²SCAN leaves the 4f electron of trivalent Ce at the Fermi level, which can make an insulator a metal. A partly filled 4f shell has several states in r²SCAN, and a calculation can end in one that is up to 0.1 eV per atom above the lowest.", "r²SCAN+rVV10 can choose the wrong magnetic order, or give one to a crystal that really has none."], "caution": "The crystal's structure or ground state is in some doubt; see the notes after the results.", "structure": {"cell": {"a": 8.831, "c": 22.626}, "sites": [["K", "3a", 0, 0, 0], ["K", "9e", 0.5, 0, 0], ["Ce", "9d", 0.5, 0, 0.5], ["Ac", "3b", 0, 0, 0.5], ["Se", "6c", 0, 0, 0.2375], ["Se", "18h", 0.1622, 0.8378, 0.0943]], "relaxed_in": "r²SCAN+rVV10", "starting_structure": "a calculated one from the Alexandria database"}, "values": {"mean_charges_e": {"K": 0.8, "Ce": 1.82, "Ac": 1.99, "Se": -1.33}, "mean_basin_volumes_Å3": {"K": 21.8, "Ce": 21.7, "Ac": 25.6, "Se": 41.4}}, "ground_state": {"method": "r²SCAN+rVV10", "program": "our DFT code", "energy_above_hull_meV_per_atom": 4, "magnetic_order": "ferrimagnetic", "kind_of_order_is_decided_in_this_method": false}, "notes_on_the_results": {"notes": ["The remaining notes are on the crystal's structure and ground state.", "The magnetic order is undecided, since the lowest states are too close to rank with confidence.", "Beside the open 4f shell of trivalent Ce, the gap in r²SCAN+rVV10 usually opens at the 4f levels, and one of this size was typically a third of HSE06's in our tests."]}, "run_times": {"this_property": ["Our DFT code, r²SCAN+rVV10 single point with Bader charges (16 atoms, 108 k-points, spin-polarised): 3.5 min on 16 vCPUs (Intel Xeon)."]}}